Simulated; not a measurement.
{"formula": "Ba2Ir3PdSn4", "space_group": "P-4m2", "property": "Bader charges", "method": {"name": "r²SCAN, with Bader's analysis of the density", "program": "our DFT code", "known_error": "In our tests on over 100 crystals, our DFT code's and VASP's mean charges of an element differed by 0.01 e in the median, and by about 0.3 e at most, in perchlorates, where our DFT code's match a calculation with all the electrons."}, "notes": ["Sites are numbered by element in the order of the structure's list, and are given only where an element's atoms differ by 0.05 e or more.", "A Bader charge is not an oxidation state: in a salt it's usually smaller, and in an alloy it also counts how the atoms share the space.", "Our own script averages the atoms' charges, and gives any maximum of the density on a bond between two like atoms of a non-metal or metalloid to those atoms.", "Electrons between the atoms, as in an electride, count as an atom's unless the density has a maximum there.", "The values leave out spin–orbit coupling."], "structure": {"cell": {"a": 4.724, "c": 10.596}, "sites": [["Ba", "2g", 0, 0.5, 0.2448], ["Ir", "1a", 0, 0, 0], ["Ir", "2g", 0, 0.5, 0.6258], ["Pd", "1b", 0.5, 0.5, 0], ["Sn", "1c", 0.5, 0.5, 0.5], ["Sn", "1d", 0, 0, 0.5], ["Sn", "2g", 0, 0.5, 0.8784]], "relaxed_in": "r²SCAN", "starting_structure": "a calculated one from the Alexandria database"}, "values": {"mean_charges_e": {"Ba": 1.29, "Ir": -1.27, "Pd": -0.6, "Sn": 0.46}, "charges_of_unlike_sites_e": {"Ir1": -1.1, "Ir2": -1.36, "Sn1": 0.49, "Sn2": 0.5, "Sn3": 0.42}, "mean_basin_volumes_Å3": {"Ba": 24.8, "Ir": 27.1, "Pd": 21.7, "Sn": 21.0}}, "ground_state": {"method": "r²SCAN", "program": "our DFT code", "energy_above_hull_meV_per_atom": 20, "magnetic_order": "none"}, "run_times": {"this_property": ["Our DFT code, r²SCAN single point with Bader charges (10 atoms, 384 k-points): 85 s on 4 vCPUs (AMD EPYC)."]}}